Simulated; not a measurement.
{"formula": "Y2(SO4)3", "space_group": "C2/c", "property": "band gap under pressure", "method": {"name": "r²SCAN, from cells of slightly less and more volume with the shape and atoms relaxed, at 0 K", "program": "dft", "known_error": "In our tests of r²SCAN on nine mostly stiff crystals without moments, the gap's dE/d ln V was on average 1.0 eV from the measured one and its dE/dP 7 meV per GPa, though a soft crystal's error per GPa can be many times that."}, "notes": ["The remaining notes are on the crystal's structure and ground state.", "The gap in r²SCAN is typically 20 to 30% too narrow, by our tests."], "values": {"gap_slope_with_pressure_meV_per_GPa": 69.0, "gap_slope_with_log_volume_eV": -4.55, "least_direct_gap_slope_with_log_volume_eV": -3.98, "hydrostatic_bulk_modulus_GPa": 65.9}, "structure": {"cell": {"a": 21.26, "b": 6.555, "c": 6.863, "beta": 110.02}, "sites": [["Y", "8f", 0.1338, 0.153, 0.1144], ["S", "4e", 0, 0.1592, 0.25], ["S", "8f", 0.1814, 0.3107, 0.6666], ["O", "8f", 0.0376, 0.2866, 0.1516], ["O", "8f", 0.0488, 0.0257, 0.4016], ["O", "8f", 0.1458, 0.4964, 0.1062], ["O", "8f", 0.149, 0.1821, 0.7872], ["O", "8f", 0.1751, 0.1855, 0.481], ["O", "8f", 0.2488, 0.1547, 0.2079]], "relaxed_in": "r²SCAN", "starting_structure": "a guess, made by putting other elements into another crystal's structure, and relaxing or resizing it with learned potentials"}, "ground_state": {"method": "r²SCAN", "program": "dft", "energy_above_hull_meV_per_atom": 0, "band_gap_eV": 6.11, "magnetic_order": "none"}, "notes_on_the_results": {"notes": ["With 2% less and more volume (steps of 0.02 in ln V), and the shape and atoms relaxed, the pressure changes by +1.35 and −1.29 GPa, which is a bulk modulus of 65.9 GPa. Each 1% of volume changes a by 0.31%, b by 0.21% and c by 0.57%, and the angles too.", "The r²SCAN gap changes by +91 meV when squeezed and by −91 meV when stretched, so dE/d ln V is −4.55 eV and dE/dP is 69.0 meV per GPa.", "The least direct gap changes by +81 meV when squeezed and by −78 meV when stretched, so its dE/d ln V is −3.98 eV and its dE/dP is 60.3 meV per GPa."]}, "run_times": {"this_property": ["r²SCAN relaxation in a fixed cell, 9 runs (34 atoms, 96 k-points): from 34 s (4 steps) to 80 s (6 steps) on 16 vCPUs (Intel Xeon), summing to 7.8 min.", "r²SCAN single point with band energies, 3 runs (34 atoms, 24 k-points): from 14 s (bands at 29 k-points) to 39 s (bands at 35 k-points) on 16 vCPUs (Intel Xeon), summing to 69 s.", "Together these used 2.4 vCPU-hours."]}}